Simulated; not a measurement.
{"formula": "YNiPd2Ga4", "space_group": "R-3m", "property": "electric field gradients and quadrupole couplings", "method": {"name": "r²SCAN", "program": "our DFT code", "known_error": "In our tests on 74 crystals, 83 quadrupole couplings of various elements lay typically 10% from the measured ones, and within 25% four times in five, though small ones can be far off."}, "notes": ["The gradients are for atoms at rest. Vzz is the tensor's principal value of largest size. A coupling is the size of eQVzz/h, for the isotope's tabulated quadrupole moment Q (Stone, IAEA, INDC(NDS)-0833, 2021). A site's number counts its element's sites in the structure's order.", "The gradient at Pd is what is left of large parts that cancel. In our repeats of gradients over 0.3 × 10²¹ V/m² that passed our other checks, our DFT code's and VASP's sizes differed by over a quarter at 3 of 36 sites of Pd and 12 of 55 of Pt."], "caution": "Some of these results are doubtful; see the notes after them.", "structure": {"cell": {"a": 4.193, "c": 25.771}, "sites": [["Y", "3a", 0, 0, 0], ["Ni", "3b", 0, 0, 0.5], ["Pd", "6c", 0, 0, 0.239], ["Ga", "6c", 0, 0, 0.1359], ["Ga", "6c", 0, 0, 0.4022]], "relaxed_in": "r²SCAN", "starting_structure": "a calculated one from the Alexandria database"}, "values": {"sites": {"Y": {"Vzz_1e21_V_per_m2": 1.8, "asymmetry": 0.0}, "Ni": {"Vzz_1e21_V_per_m2": null}, "Pd": {"Vzz_1e21_V_per_m2": -1.27, "asymmetry": 0.0, "isotope": "105Pd", "quadrupole_coupling_size_MHz": 20.3, "highest_NQR_line_MHz": 6.09}, "Ga1": {"Vzz_1e21_V_per_m2": 3.49, "asymmetry": 0.0, "Vzz_axis": "along c (towards a neighbouring Pd)", "isotope": "69Ga", "quadrupole_coupling_size_MHz": 14.4, "highest_NQR_line_MHz": 7.21}, "Ga2": {"Vzz_1e21_V_per_m2": -0.4, "asymmetry": 0.0, "Vzz_axis": "along c (towards a neighbouring Ni)", "isotope": "69Ga", "quadrupole_coupling_size_MHz": 1.64, "highest_NQR_line_MHz": 0.818}}}, "ground_state": {"method": "r²SCAN", "program": "our DFT code", "energy_above_hull_meV_per_atom": 90, "magnetic_order": "none"}, "notes_on_the_results": {"notes": ["In 10²¹ V/m², Vzz comes out as −0.34 (asymmetry 0.00) at Ni. That isn't given as a value, since it changes much with the k-points.", "By Löwdin's projections, Ga1's p orbital along the axis of Vzz holds 0.71 electrons, and the two across it 0.79 each on average; Ga2's p orbital along the axis of Vzz holds 0.81 electrons, and the two across it 0.76 each on average. These counts move charge from anions to cations, so they compare only between sites with like neighbours, and to about 0.03 electron. In our tests an imbalance of under 0.2 electron followed the gradient poorly.", "At Y and Pd, a coarser mesh of k-points may change the gradient by up to a quarter, or by 0.04 × 10²¹ V/m² where it is small."]}, "run_times": {"this_property": ["Our DFT code, r²SCAN single point with electric field gradients (8 atoms, 3,200 k-points): 21 s on 16 vCPUs (AMD EPYC).", "Our DFT code, r²SCAN single point with electric field gradients (8 atoms, 1,350 k-points): 43 s on 4 vCPUs (Intel Xeon).", "Our DFT code, r²SCAN single point (8 atoms, 722 k-points): 68 s on 4 vCPUs (Intel Xeon).", "Together these used 13 vCPU-minutes."]}}